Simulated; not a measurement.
{"material": "rutile TiO₂ with 2 Ga for Ti and 2 Sb for Ti in 8 formula units, in the lowest arrangement found, stress-free", "wanted": "its permittivity, soft modes and gap, as a capacitor's dielectric", "series": ["rutile TiO₂ with 2 Ga for Ti in 8 formula units, made neutral, in the lowest arrangement found, stress-free: what makes it neutral changes", "rutile TiO₂ with 2 M for Ti and 2 Sb for Ti in 8 formula units, in the lowest arrangement found, stress-free: M changes", "rutile TiO₂ with 2 Ga for Ti and 2 M for Ti in 8 formula units, in the lowest arrangement found, stress-free: M changes", "rutile TiO₂ with n times 1 Ga for Ti and 1 Sb for Ti, in the lowest arrangement found, stress-free: the share changes"], "method": "Plane-wave PAW DFT in VASP 6.6.1 (a patched build, r10 and r13), at 0 K and without spin, in a neutral periodic cell, Ti₄Ga₂Sb₂O₁₆. It has a cutoff of 600 eV, mostly the GW potentials, a correction for Pulay stress, and 16 k-points, moved a quarter of a step off Γ. The learned potential PET-MAD relaxed all 30 distinct arrangements of the added and missing atoms. It then searched for distortions from 204 shaken starts, and PBEsol relaxed its lowest minimum. The arrangements had two searches, of which the second and longer favoured symmetric ones, and replaced the first only if PBEsol put it 3 meV per formula unit lower. As the cell repeats, its added Ga and Sb atoms form an endless network of sites under 4.7 Å apart. Each functional relaxed the atoms and the lattice itself, and went on downhill wherever a vibration at Γ was unstable, alone or with a strain, whose stiffness was taken from the learned potential. So only distortions with this cell's period were tried. Force constants are by central differences: along all 69 directions in PBEsol, and along the soft and polar ones (10 in r²SCAN+rVV10 and 10 in the LDA) in the others, with PBEsol's between the rest. Optical permittivities and Born charges are by perturbation theory, which VASP doesn't have for meta-GGAs. So each permittivity that is labelled r²SCAN+rVV10 has that functional's structure and forces, but PBEsol's optical part and Born charges on that structure. For fields of 1 MV/cm, the atoms are relaxed at fixed strain under the field's forces on their zero-field Born charges, with the symmetry that the field leaves. Gaps are on a finer mesh through Γ. A hybrid's is for the r²SCAN+rVV10 structure, as PBEsol's gap there plus the hybrid's change from it on a coarse mesh. The dielectric-dependent hybrid is PBE0 with its share of exact exchange set to 1 over PBEsol's mean optical permittivity there. In r²SCAN+rVV10 the force on an atom of Ga has a numerical ripple as it crosses the real-space grid. That was measured by sliding the whole crystal rigidly, at one k-point, and taken off the force constants, though some of it remains in the structure and in the values in a field. ", "definitions": "Permittivities are relative and at fixed strain, for one domain with classical ions at 0 K, and have no part from moving walls, hopping defects or carriers. a, b and c are the conventional axes of the ideal rutile structure, as this cell deforms them. Where it shears them, values along a, b and c are along the three perpendicular directions that lie nearest to them. A mean is a third of the trace. A numerical range is for every force constant being 0.1 eV/Å² stiffer or softer, and a permittivity is given as over a value where a direction that carries a dipole is too flat to resolve. The permittivity between two fields is the change in electric displacement over the change in field, each applied to the relaxed cell. An axis's soft mode is the lowest transverse vibration that gives at least a tenth of the ions' permittivity along it, or else the one that gives most. Where several give about a tenth, a slight change in the forces can change which that is. A negative frequency is an imaginary one. A polar distortion is one that allows a polarisation which the ions on their ideal sites wouldn't, and may be only a dopant's off-centring. Shifts are from the nearest ideal sites, less the anions' mean shift. Their polarisation has no part from the electrons, and includes that of the atoms that move around a dopant or vacancy, which isn't ferroelectricity. Space groups hold within 0.012 Å, and coordinations are Hoppe's effective ones. A cell's framework is the bonds of the cations on Ti's sites, up to 1.3 times each one's mean length. The cell counts as its phase while it keeps most of the ideal framework's bonds, gains few others, and keeps roughly its shape, so it may be tilted, distorted, or rebuilt around a dopant.", "known_errors": ["Against measurements, where the first method is judged by marks that were set beforehand. In these checks alone, a cell with any polar distortion counts as having a 1/ε of 0, since none of the measured crystals is ferroelectric.", "1/ε of rutile, anatase, SnO₂ and GeO₂ at room temperature, in r²SCAN+rVV10, PBEsol and the LDA: 7 values are off by a mean 27%, 31% and 21%, or with signs −23%, −31% and −19% (mark 20%). That misses.", "1/ε of rutile, titanates and BaZrO₃ under 50 K, in r²SCAN+rVV10, PBEsol and the LDA: 6 values are off by a mean 32%, 49% and 31%, or with signs −27%, −49% and −2.7% (mark 20%). That misses.", "1/ε between undoped oxides or their axes, in r²SCAN+rVV10, PBEsol and the LDA: 20 changes are off by 23%, 24% and 26% of their mean size (mark 50%); the sign is right in 20, 20 and 20 of 20 (mark 80%). That passes. Scored again afterwards, with each polar cell's own permittivity: 20 changes are off by 24%, 26% and 26% of their mean size; the sign is right in 20, 19 and 20 of 20.", "1/ε with doping or alloying, in rutile, perovskites and MgO, where Al in rutile has only a sign, in r²SCAN+rVV10, PBEsol and the LDA: 7 changes are off by 132%, 122% and 136% of their mean size (mark 50%); the sign is right in 8, 5 and 7 of 10 (mark 80%). That misses. Scored again afterwards, with each polar cell's own permittivity: 7 changes are off by 62%, 72% and 63% of their mean size; the sign is right in 8, 6 and 7 of 10.", "SrTiO₃'s permittivity between ±1 MV/cm at room temperature, from a fit that is probably extrapolated, and which of two directions in rutile a field lowers more, in r²SCAN+rVV10, PBEsol and the LDA: 1 value is off by 39%, 54% and 17%, or with signs 39%, 54% and 17% (mark 30%); the sign is right in 1, 1 and 1 of 1 (mark 100%). That misses.", "Undoped oxides' soft modes at room temperature, in r²SCAN+rVV10, PBEsol and the LDA: 11 values are off by a mean 17%, 27% and 15%, or with signs −14%, −27% and −9% (mark 15%). That misses.", "Undoped oxides' lattice constants at room temperature, in r²SCAN+rVV10, PBEsol and the LDA: 12 values are off by a mean 0.2%, 0.3% and 1.2%, or with signs −0.2%, −0.3% and −1.2% (mark 0.5%). That passes.", "Undoped oxides' optical permittivity, which for the first method is PBEsol's on its structure, in r²SCAN+rVV10, PBEsol and the LDA: 7 values are off by a mean 15%, 16% and 15%, or with signs 15%, 16% and 15% (mark 10%). That misses.", "Undoped oxides' gaps, mostly optical ones, in HSE06, the dielectric-dependent hybrid, r²SCAN+rVV10, PBEsol and the LDA: 18 values are off by a mean 8%, 6%, 29%, 42% and 40%, or with signs −2.6%, 3.0%, −29%, −42% and −40% (mark 10%); 11 changes are off by 38%, 20%, 38%, 48% and 43% of their mean size (mark 50%); the sign is right in 10, 11, 10, 9 and 10 of 11 (mark 80%). That passes.", "Undoped rutile TiO₂ is much too soft here. Its permittivity in r²SCAN+rVV10 is about 270 along a and 440 along c, against a measured 90 and 167 at room temperature, and 115 and 251 at 4 K (Samara and Peercy). So it probably turns polar too readily with strain or dopants. In PBEsol even the stress-free crystal distorts, by its vibration at (½, ½, ¼), which the real one doesn't.", "A ferroelectric cell's permittivity is that of one frozen domain. So a dopant or strain that makes it more polar can lower it here, and yet raise it at room temperature, by bringing the Curie point nearer. No such permittivity has a check against measurements.", "A finer k-mesh moved a soft mode's force constant by up to 0.1 eV/Å² in rutile, anatase and SrTiO₃, which is about 3% of a permittivity of 100, and 30% of one of 1,000. Equivalent axes can differ by as much. Four cases were repeated whole on finer meshes, which moved their gaps by under 1%.", "In the first 63 repeats in Quantum ESPRESSO, with other potentials, PBEsol's 1/ε differed by a median 3%. Soft crystals differed more: KTaO₃'s permittivity was about 330 here and 2,500 there, and BaO's 109 and 75.", "A doped cell is one arrangement, and not an average over them. So the arrangement, and the cell's shape, can decide the sign of a change, and of a trend with the share.", "The learned potential slightly favours polar forms. Of the first 135 cells that were searched again from another seed, two ended lower, by 1 and 4 meV per formula unit. "], "static_permittivity_along_a_b_c": {"r²SCAN+rVV10": [25.0, 25.0, 82.8], "PBEsol": [27.4, 27.4, 119], "LDA": [25.0, 25.0, 78.8]}, "mean_static_permittivity": {"r²SCAN+rVV10": 44.2, "PBEsol": 57.8, "LDA": 42.9}, "principal_static_permittivities": {"r²SCAN+rVV10": [20.0, 29.9, 82.8], "PBEsol": [22.8, 32.1, 119], "LDA": [20.7, 29.4, 78.8]}, "optical_permittivity_along_a_b_c": {"PBEsol on the r²SCAN+rVV10 structure": [5.4, 5.4, 6.53], "PBEsol": [5.42, 5.42, 6.56], "LDA": [5.37, 5.37, 6.51]}, "along c (the most polarisable axis in PBEsol)": {"static_permittivity's_numerical_range": {"r²SCAN+rVV10": [80.1, 85.6], "PBEsol": [113, 125], "LDA": [76.5, 81.2]}, "permittivity_between_fields_of_±1_MV_per_cm": {"r²SCAN+rVV10": 78.9, "PBEsol": 106, "LDA": 75.7}, "polarisation_gained_in_each_field_uC_per_cm2": {"r²SCAN+rVV10": [6.9, 6.9], "PBEsol": [9.31, 9.31], "LDA": [6.61, 6.61]}, "energy_stored_in_each_field_J_per_cm3": {"r²SCAN+rVV10": [3.32, 3.32], "PBEsol": [4.37, 4.37], "LDA": [3.21, 3.21]}}, "soft_mode_along_a_b_c_per_cm": {"r²SCAN+rVV10": [253, 253, 120], "PBEsol": [164, 164, 101], "LDA": [249, 249, 123]}, "its_share_of_the_ions'_permittivity": {"r²SCAN+rVV10": [0.47, 0.47, 0.71], "PBEsol": [0.1, 0.1, 0.79], "LDA": [0.44, 0.44, 0.67]}, "the_cell's_lowest_and_highest_optical_vibration_per_cm": {"PBEsol": [92, 776]}, "gap_eV": {"r²SCAN+rVV10": 2.06, "PBEsol": 1.56, "LDA": 1.59, "HSE06": 3.29, "dielectric-dependent hybrid": 3.28}, "dielectric-dependent_hybrid's_share_of_exact_exchange": 0.173, "space_group": {"r²SCAN+rVV10": "Cmmm", "PBEsol": "Cmmm", "LDA": "Cmmm"}, "a_b_c_A": {"r²SCAN+rVV10": [4.603, 4.603, 2.99], "PBEsol": [4.621, 4.621, 2.988], "LDA": [4.579, 4.579, 2.967]}, "angles_deg": {"r²SCAN+rVV10": [90.0, 90.0, 89.9], "PBEsol": [90.0, 90.0, 89.9], "LDA": [90.0, 90.0, 89.9]}, "volume_per_formula_unit_A3": {"r²SCAN+rVV10": 31.67, "PBEsol": 31.91, "LDA": 31.11}, "mean_polar_shift_of_Ti_along_a_b_c_A": {"r²SCAN+rVV10": [0.0, 0.0, 0.0], "PBEsol": [0.0, 0.0, 0.0], "LDA": [0.0, 0.0, 0.0]}, "what_explains_them_in_r²SCAN+rVV10": {"by_element": {"Ti": {"mean_bond_A": 1.953, "shortest_bond_A": 1.905, "coordination": 5.9, "largest_shift_A": 0.06, "mean_PBEsol_born_charge_along_a_b_c_e": [4.92, 4.92, 7.41]}, "Ga": {"mean_bond_A": 1.98, "shortest_bond_A": 1.968, "coordination": 6.0, "largest_shift_A": 0.0, "mean_PBEsol_born_charge_along_a_b_c_e": [4.0, 4.0, 3.59]}, "Sb": {"mean_bond_A": 1.981, "shortest_bond_A": 1.974, "coordination": 6.0, "largest_shift_A": 0.0, "mean_PBEsol_born_charge_along_a_b_c_e": [5.98, 5.98, 5.11]}, "O": {"largest_shift_A": 0.02, "mean_PBEsol_born_charge_along_a_b_c_e": [-2.48, -2.48, -2.94]}}, "framework's_bonds": {"ideal": 48, "lost": 0, "new": 0}, "valence_edge": {"over_the_mean_potential_at_the_oxygen_cores_eV": 122.81, "elements'_shares": {"O": 0.99}}, "conduction_edge": {"over_the_mean_potential_at_the_oxygen_cores_eV": 124.86}}, "changes": {"from": "rutile TiO₂, stress-free", "1000 over the mean static permittivity": {"r²SCAN+rVV10": 19.5, "PBEsol": 15.2, "LDA": 19.2, "methods_agree_on_the_sign": "yes"}, "the permittivity between fields of ±1 MV/cm along the most polarisable axis": {"r²SCAN+rVV10": -225.1, "PBEsol": -309.0, "LDA": -196.3, "methods_agree_on_the_sign": "yes"}, "the gap, in eV": {"r²SCAN+rVV10": -0.15, "PBEsol": -0.31, "LDA": -0.25, "HSE06": -0.11, "dielectric-dependent hybrid": 0.28, "methods_agree_on_the_sign": "no"}}, "r²SCAN+rVV10_structure": {"cell_A": [[4.605, 4.605, 0.0], [4.601, -4.601, 0.0], [-4.603, -0.002, -5.98]], "fractional_positions": {"Ti": "0.3702 0.8702 0.7405; 0.1298 0.6298 0.2595; 0.8702 0.3702 0.7405; 0.6298 0.1298 0.2595", "Ga": "0.2500 0.2500 0.5000; 0.7500 0.7500 0.5000", "Sb": "0.0000 0.0000 0.0000; 0.5000 0.5000 0.0000", "O": "0.3747 0.1772 0.7494; 0.3747 0.5722 0.7494; 0.0581 0.7500 0.5000; 0.4419 0.7500 0.5000; 0.1253 0.3228 0.2506; 0.1253 0.9278 0.2506; 0.1938 0.5000 0.0000; 0.8747 0.0722 0.7494; 0.8747 0.6772 0.7494; 0.5581 0.2500 0.5000; 0.9419 0.2500 0.5000; 0.6253 0.4278 0.2506; 0.3062 0.0000 0.0000; 0.6938 0.0000 0.0000; 0.6253 0.8228 0.2506; 0.8062 0.5000 0.0000"}}, "run_times": ["a search with the learned potential PET-MAD, 3 runs (24 atoms): 84 to 117 s each on 16 vCPUs (AMD EPYC).", "a search with the learned potential PET-MAD, 3 runs (24 atoms): 131 to 143 s each on 32 vCPUs (AMD EPYC, Intel Xeon).", "PBEsol relaxation in VASP, 14 runs (24 atoms): 73 to 270 s each on 16 vCPUs (AMD EPYC, Intel Xeon).", "PBEsol forces on displaced atoms in VASP, 4 runs (24 atoms): 533 to 917 s each on 16 vCPUs (AMD EPYC, Intel Xeon).", "r²SCAN+rVV10 relaxation in VASP, 4 runs (24 atoms): 442 to 1,766 s each on 16 vCPUs (AMD EPYC, Intel Xeon).", "PBEsol permittivity and Born charges by perturbation theory in VASP, 3 runs (24 atoms): 1,129 to 1,521 s each on 16 vCPUs (AMD EPYC, Intel Xeon).", "r²SCAN+rVV10 forces on displaced atoms in VASP, 7 runs (24 atoms): 860 to 1,745 s each on 16 vCPUs (AMD EPYC, Intel Xeon).", "r²SCAN+rVV10 forces on a crystal that slides across the grid in VASP, 3 runs (24 atoms): 184 to 709 s each on 16 vCPUs (AMD EPYC, Intel Xeon).", "r²SCAN+rVV10 relaxation under constant forces in VASP (24 atoms): 1,184 s on 16 vCPUs (AMD EPYC).", "r²SCAN+rVV10 levels on a fine mesh in VASP (24 atoms): 473 s on 16 vCPUs (AMD EPYC).", "PBEsol relaxation under constant forces in VASP (24 atoms): 341 s on 16 vCPUs (AMD EPYC).", "PBEsol levels on a fine mesh in VASP, 4 runs (24 atoms): 167 to 267 s each on 16 vCPUs (AMD EPYC, Intel Xeon).", "LDA relaxation in VASP, 3 runs (24 atoms): 73 to 464 s each on 16 vCPUs (AMD EPYC).", "LDA forces on displaced atoms in VASP, 4 runs (24 atoms): 127 to 855 s each on 16 vCPUs (AMD EPYC, Intel Xeon).", "LDA permittivity and Born charges by perturbation theory in VASP (24 atoms): 1,465 s on 16 vCPUs (AMD EPYC).", "LDA relaxation under constant forces in VASP (24 atoms): 263 s on 16 vCPUs (AMD EPYC).", "LDA levels on a fine mesh in VASP (24 atoms): 169 s on 16 vCPUs (Intel Xeon).", "HSE06 single point in VASP, 3 runs (24 atoms): 791 to 889 s each on 32 vCPUs (AMD EPYC).", "dielectric-dependent hybrid single point in VASP (24 atoms): 675 s on 32 vCPUs (AMD EPYC)."]}